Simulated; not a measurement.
{"material": "amorphous SiO₂/largely crystalline HfO₂ with an oxide layer of 75% Mo and 25% Sc", "family": "dipole layers between amorphous silica and largely crystalline hafnia", "design": {"dopant": "Sc", "codopant": "Mo", "share": 75}, "added_cations_1e14_per_cm2": {"Mo": 5.44, "Sc": 1.81}, "method": "Learned potentials made this structure. NEP89 quenched the two films, and PET-MAD relaxed them, and then, with every mass set to 25 u, melted the middle of the stack at 5000 K, held it at 3200 K for 4.5 ps, cooled it to 1400 K in 9 ps and then to 100 K, and relaxed it. r²SCAN at 500 eV (PAW, Γ point, dipole correction) then relaxed it for up to 12 steps, towards 0.12 eV/Å. Atoms tagged 0 stayed where the potentials put them, and those tagged 2 moved as one body. The undoped stacks' and crystalline oxides' values were calculated beforehand in the DFT code, with the same PAW files. A threshold shift is the vacuum step of a blank, which is the same stack with a layer of HfO₂, less this stack's.", "check_against_measurements": "This method missed its check: for six elements, differences between mean shifts were 0.32 V off, where 0.25 was allowed and predicting no change gives 0.44. That supports a large change's direction, and not its size. The other quantities are unchecked. No measured shift was compared for Mo. Measured with Sc alone, in other stacks: −0.05 V for a whole film of its oxide, with fixed charge taken out (Adachi et al., ECS Transactions 11(4), 157, 2007).", "limits": "There is no silicon channel, gate metal or fixed charge, and the layer was put at the interface by hand. The potentials have no explicit long-range electrostatics. PET-MAD's energies favour large dipoles more than r²SCAN's do, so it probably exaggerates differences between layers. The slab's free faces can set its gap. The melt's height is fixed by an assumed volume for each oxide, which the added thickness mostly repeats.", "note": "This is one small glass. Its step scatters from glass to glass by 0.6 to 1.2 V, depending on the layer, so only the mean of many is a prediction. A state's shares are as the DFT code divides it among the atoms, and another division would give other shares.", "zero_of_the_shifts": "The blank only adds HfO₂ to HfO₂, which should shift nothing, yet its vacuum step lies 0.26 ± 0.05 V from that of the stack with no layer, for an unknown cause. So the zero of these shifts is unsure by about that much, and those from the blank were mostly more negative than the measured ones. This layer's mean shift is negative from the blank and positive from the stack with no layer, so the calculation doesn't show which way it moves a threshold.", "threshold_shift_of_all_cells_V": {"mean": -0.142, "standard_error": 0.07, "cells": 127, "mean_from_the_stack_with_no_layer": 0.121}, "r2SCAN": {"vacuum_step_hafnia_less_silica_eV": -0.89, "slab_gap_eV": 1.633, "highest_filled_state_shares": {"Si": 0.0, "O": 0.96, "Hf": 0.04, "Sc": 0.0, "Mo": 0.0}, "lowest_empty_state_shares": {"Si": 0.03, "O": 0.37, "Hf": 0.0, "Sc": 0.0, "Mo": 0.6}, "threshold_shift_V": 0.269, "largest_force_left_eV_per_angstrom": 0.737, "dopants": {"Mo": {"effective_coordination_number": 4.18, "oxygen_bond_angstrom": 1.806, "share_of_its_oxygens_on_Si": 0.15, "share_of_its_oxygens_on_Hf": 0.59}, "Sc": {"effective_coordination_number": 4.84, "oxygen_bond_angstrom": 2.043, "share_of_its_oxygens_on_Si": 0.3, "share_of_its_oxygens_on_Hf": 0.3}}, "Si_O_Si_bridges": 44, "oxygens_on_one_Si": 8, "O_O_bonds": 0}, "structure_from_the_learned_potentials": {"cell_angstrom": [10.5, 10.5, 31.0], "elements": "Si O O Si Si O O O O Si O O O Si O Si O Si O O O O Si O Si Si Si Si O O Si O O O Si Si Si Si O O O O Si O O O Si O O O O O O O O Si O O O O O O O O O Si O Si O Si O Si O O O Hf O O Hf O Hf Hf Hf O O Hf Hf O Hf O O O Hf O Hf O O O O O Hf Hf O O Hf O Hf O O O O O O Hf Hf O O Hf O O O O O Hf O Hf O O O Hf O Hf O O O Hf Hf O O Hf O O O O Sc O O O O O O Sc Mo Mo O O Mo Mo O O O O O O O Mo O O O O Mo O O", "tags": "01111010111010101101110001110011001101001000010100111111110111100010000121221121212121122221121111212221221111211112212212112222221221121211212111111111111111111111111111111", "positions_angstrom": [[6.169, 8.598, 8.801], [8.887, 2.072, 12.736], [9.833, 3.078, 10.258], [8.654, 2.376, 11.177], [6.116, 3.727, 11.954], [3.147, 6.063, 7.041], [0.174, 6.462, 11.142], [7.966, 6.501, 6.298], [5.49, 8.217, 10.223], [6.093, 6.449, 13.239], [9.959, 1.314, 15.136], [3.481, 0.656, 8.461], [5.841, 6.383, 14.843], [1.668, 5.991, 7.732], [6.72, 7.921, 12.811], [1.436, 3.488, 6.432], [0.835, 0.391, 11.679], [1.785, 1.165, 12.746], [7.749, 8.847, 8.992], [9.488, 3.864, 14.471], [5.243, 1.041, 10.534], [1.862, 8.629, 10.881], [9.06, 3.06, 6.778], [9.16, 4.525, 7.422], [2.323, 1.757, 8.649], [9.58, 7.16, 12.132], [2.391, 5.226, 12.958], [1.656, 7.014, 10.763], [2.502, 4.258, 5.419], [5.231, 5.897, 5.641], [8.912, 7.976, 9.633], [7.296, 3.225, 10.981], [0.892, 1.212, 9.17], [1.892, 6.64, 9.211], [5.396, 8.183, 11.824], [9.91, 2.411, 13.945], [6.396, 6.218, 6.785], [0.479, 9.382, 11.248], [6.425, 4.864, 7.722], [9.197, 1.808, 7.811], [5.385, 6.159, 17.168], [5.918, 7.503, 7.641], [6.14, 3.351, 7.146], [2.119, 2.193, 7.096], [5.834, 2.175, 8.215], [2.927, 2.882, 9.621], [3.899, 4.96, 6.069], [2.502, 6.53, 12.023], [10.445, 3.09, 5.838], [4.702, 3.563, 6.396], [10.069, 5.836, 16.012], [3.169, 1.747, 12.043], [10.202, 8.638, 12.494], [7.92, 7.831, 15.233], [3.662, 4.902, 13.874], [3.277, 3.17, 11.158], [2.167, 4.099, 11.8], [8.747, 0.987, 10.275], [7.493, 2.953, 6.263], [1.106, 5.337, 13.921], [8.388, 7.351, 11.043], [10.088, 9.073, 9.909], [0.917, 2.41, 13.324], [9.209, 6.753, 8.629], [0.376, 6.528, 6.811], [5.028, 0.92, 8.88], [2.14, 0.212, 13.98], [9.854, 1.72, 9.294], [5.696, 10.062, 8.38], [9.309, 6.097, 7.181], [1.32, 4.409, 7.792], [10.106, 5.368, 14.488], [7.318, 10.113, 23.763], [5.892, 7.799, 19.585], [2.064, 2.377, 25.529], [5.568, 3.749, 24.053], [0.76, 0.124, 17.888], [0.014, 9.197, 20.036], [3.82, 6.332, 25.156], [2.954, 9.069, 17.554], [2.068, 3.747, 24.056], [5.245, 5.839, 19.182], [9.067, 8.999, 24.056], [6.142, 8.956, 16.99], [5.571, 5.187, 25.58], [7.437, 1.1, 21.454], [7.123, 8.013, 21.38], [7.316, 7.587, 23.572], [0.32, 6.334, 25.156], [0.315, 7.586, 23.572], [9.068, 7.628, 25.529], [0.861, 3.472, 19.742], [0.319, 7.703, 21.476], [5.57, 10.437, 25.579], [2.776, 0.802, 18.473], [7.465, 9.783, 20.249], [7.251, 2.996, 20.699], [5.961, 3.95, 18.652], [2.065, 7.627, 25.531], [4.747, 0.622, 17.391], [2.067, 8.998, 24.057], [7.32, 6.334, 25.155], [3.813, 7.586, 23.573], [8.959, 8.664, 21.993], [0.318, 1.084, 25.154], [0.318, 10.112, 23.766], [0.566, 2.291, 21.319], [4.485, 4.569, 20.826], [2.042, 0.902, 20.643], [9.595, 6.542, 19.928], [0.314, 2.336, 23.57], [9.35, 1.096, 21.51], [2.076, 8.981, 21.942], [5.899, 9.732, 18.861], [5.086, 2.785, 20.228], [9.068, 10.437, 25.579], [3.811, 2.336, 23.57], [1.1, 0.345, 15.661], [0.32, 4.863, 23.766], [2.069, 10.436, 25.58], [8.801, 9.306, 17.748], [5.565, 2.379, 25.525], [2.047, 3.514, 21.986], [2.37, 4.681, 20.308], [2.071, 5.186, 25.581], [3.818, 1.085, 25.154], [9.065, 2.379, 25.525], [3.818, 4.862, 23.766], [5.566, 7.628, 25.527], [9.068, 3.75, 24.054], [7.036, 2.034, 16.608], [7.319, 1.085, 25.152], [3.817, 10.112, 23.766], [5.51, 9.032, 21.969], [5.18, 1.257, 21.581], [5.567, 9.0, 24.055], [3.573, 10.323, 21.55], [7.313, 2.338, 23.569], [4.074, 10.05, 19.636], [7.612, 2.781, 18.552], [9.069, 5.187, 25.579], [9.421, 3.726, 21.78], [7.319, 4.864, 23.764], [9.1, 1.42, 18.887], [4.275, 5.237, 15.688], [4.73, 3.889, 11.142], [5.783, 2.476, 12.956], [0.864, 7.153, 18.114], [1.52, 6.223, 21.09], [9.235, 6.274, 13.426], [7.848, 6.707, 17.672], [9.683, 5.952, 17.92], [6.801, 7.382, 16.408], [5.394, 1.603, 16.029], [9.203, 6.166, 22.185], [4.625, 3.158, 15.883], [9.745, 10.215, 18.82], [5.508, 0.694, 12.363], [6.408, 1.251, 19.25], [4.795, 6.756, 12.298], [3.507, 2.518, 19.1], [7.055, 0.116, 12.308], [2.822, 6.61, 15.997], [2.414, 1.415, 16.596], [4.614, 9.543, 12.35], [1.917, 7.834, 16.882], [6.656, 5.011, 12.762], [0.909, 8.79, 15.749], [8.81, 4.384, 18.96], [5.347, 0.636, 14.534], [8.69, 5.146, 20.864], [6.982, 5.88, 20.836], [3.34, 5.76, 18.851]]}, "structure_after_r2SCAN": {"cell_angstrom": [10.5, 10.5, 31.0], "elements": "Si O O Si Si O O O O Si O O O Si O Si O Si O O O O Si O Si Si Si Si O O Si O O O Si Si Si Si O O O O Si O O O Si O O O O O O O O Si O O O O O O O O O Si O Si O Si O Si O O O Hf O O Hf O Hf Hf Hf O O Hf Hf O Hf O O O Hf O Hf O O O O O Hf Hf O O Hf O Hf O O O O O O Hf Hf O O Hf O O O O O Hf O Hf O O O Hf O Hf O O O Hf Hf O O Hf O O O O Sc O O O O O O Sc Mo Mo O O Mo Mo O O O O O O O Mo O O O O Mo O O", "tags": "01111010111010101101110001110011001101001000010100111111110111100010000121221121212121122221121111212221221111211112212212112222221221121211212111111111111111111111111111111", "positions_angstrom": [[6.169, 8.598, 8.801], [8.837, 2.254, 12.716], [9.805, 3.114, 10.201], [8.633, 2.432, 11.139], [6.087, 3.619, 11.96], [3.147, 6.063, 7.041], [0.156, 6.434, 11.161], [7.966, 6.501, 6.298], [5.523, 8.152, 10.206], [6.01, 6.307, 13.226], [9.746, 1.214, 15.046], [3.481, 0.656, 8.461], [5.713, 6.234, 14.827], [1.668, 5.991, 7.732], [6.66, 7.789, 12.847], [1.436, 3.488, 6.432], [0.783, 0.365, 11.747], [1.7, 1.122, 12.865], [7.749, 8.847, 8.992], [9.5, 3.849, 14.638], [5.198, 1.012, 10.54], [1.816, 8.606, 10.921], [9.06, 3.06, 6.778], [9.16, 4.525, 7.422], [2.323, 1.757, 8.649], [9.548, 7.112, 12.155], [2.357, 5.178, 12.93], [1.632, 6.992, 10.769], [2.502, 4.258, 5.419], [5.231, 5.897, 5.641], [8.892, 7.962, 9.648], [7.232, 3.196, 10.904], [0.892, 1.212, 9.17], [1.892, 6.64, 9.211], [5.393, 8.063, 11.799], [9.841, 2.42, 13.976], [6.396, 6.218, 6.785], [0.437, 9.358, 11.301], [6.425, 4.864, 7.722], [9.197, 1.808, 7.811], [5.319, 5.816, 17.152], [5.918, 7.503, 7.641], [6.14, 3.351, 7.146], [2.119, 2.193, 7.096], [5.834, 2.175, 8.215], [2.918, 2.845, 9.658], [3.899, 4.96, 6.069], [2.492, 6.491, 12.01], [10.445, 3.09, 5.838], [4.702, 3.563, 6.396], [10.191, 5.887, 16.036], [3.09, 1.681, 12.134], [10.162, 8.588, 12.528], [7.766, 7.79, 15.248], [3.626, 4.843, 13.836], [3.224, 3.083, 11.217], [2.102, 4.046, 11.789], [8.768, 1.001, 10.304], [7.493, 2.953, 6.263], [1.075, 5.302, 13.886], [8.368, 7.313, 11.051], [10.054, 9.065, 9.956], [0.857, 2.405, 13.388], [9.209, 6.753, 8.629], [0.376, 6.528, 6.811], [5.028, 0.92, 8.88], [1.932, 0.162, 14.128], [9.854, 1.72, 9.294], [5.696, 10.062, 8.38], [9.309, 6.097, 7.181], [1.32, 4.409, 7.792], [10.113, 5.357, 14.526], [7.046, 9.594, 23.743], [5.813, 7.414, 19.551], [1.793, 1.858, 25.508], [5.297, 3.23, 24.033], [0.324, -0.323, 17.968], [-0.265, 8.723, 20.034], [3.548, 5.813, 25.136], [2.536, 8.932, 17.401], [1.796, 3.228, 24.035], [5.087, 5.451, 19.146], [8.796, 8.48, 24.036], [5.836, 8.625, 16.974], [5.299, 4.668, 25.559], [7.182, 0.806, 21.564], [6.843, 7.598, 21.391], [7.045, 7.068, 23.551], [0.048, 5.815, 25.136], [0.043, 7.067, 23.551], [8.796, 7.109, 25.509], [0.626, 3.179, 19.723], [0.075, 7.226, 21.429], [5.298, 9.918, 25.558], [2.458, 0.418, 18.489], [6.988, 9.508, 20.584], [7.037, 2.579, 20.622], [5.739, 3.589, 18.612], [1.793, 7.108, 25.511], [4.404, 0.455, 17.176], [1.795, 8.479, 24.037], [7.048, 5.814, 25.135], [3.541, 7.067, 23.552], [8.7, 8.156, 21.978], [0.046, 0.565, 25.133], [0.046, 9.592, 23.745], [0.353, 1.934, 21.209], [4.324, 4.134, 20.828], [1.766, 0.456, 20.548], [9.396, 6.109, 19.928], [0.042, 1.816, 23.549], [9.167, 0.508, 20.97], [1.86, 8.546, 21.905], [5.835, 9.393, 18.864], [4.897, 2.381, 20.118], [8.796, 9.918, 25.559], [3.54, 1.816, 23.55], [0.744, 0.125, 15.733], [0.048, 4.344, 23.746], [1.797, 9.917, 25.56], [8.126, 9.263, 18.288], [5.294, 1.859, 25.504], [1.827, 3.046, 21.952], [2.234, 4.279, 20.292], [1.799, 4.666, 25.56], [3.547, 0.565, 25.134], [8.794, 1.859, 25.505], [3.547, 4.343, 23.746], [5.294, 7.109, 25.507], [8.797, 3.23, 24.033], [6.756, 1.852, 16.445], [7.047, 0.566, 25.132], [3.546, 9.592, 23.746], [5.109, 8.488, 21.965], [5.068, 0.855, 21.525], [5.296, 8.48, 24.035], [3.381, 9.796, 21.503], [7.042, 1.819, 23.548], [3.934, 9.689, 19.565], [7.422, 2.409, 18.387], [8.798, 4.668, 25.559], [9.129, 3.153, 21.777], [7.047, 4.345, 23.743], [9.035, 1.355, 18.623], [4.077, 5.095, 15.72], [4.672, 3.805, 11.215], [5.803, 2.355, 12.944], [0.725, 6.901, 18.191], [1.367, 5.805, 21.08], [9.211, 6.22, 13.454], [7.807, 6.458, 17.538], [9.575, 5.655, 17.954], [6.669, 7.16, 16.361], [5.1, 1.441, 15.906], [9.045, 5.608, 22.13], [4.277, 2.974, 15.799], [9.422, 10.04, 19.131], [5.468, 0.573, 12.362], [6.191, 0.913, 19.011], [4.798, 6.602, 12.175], [3.233, 2.138, 19.141], [7.024, 0.006, 12.29], [2.627, 6.485, 15.999], [1.893, 1.227, 16.791], [4.586, 9.412, 12.281], [1.528, 7.613, 16.795], [6.644, 4.888, 12.789], [0.491, 8.574, 15.677], [8.54, 4.088, 18.899], [5.091, 0.479, 14.374], [8.448, 4.641, 20.81], [6.788, 5.44, 20.834], [3.194, 5.323, 18.811]]}, "run_times": ["melt and quench of 2 cells with the learned potential PET-MAD, 64 runs (173 atoms): 3,276 to 6,754 s each on 4 vCPUs (AMD EPYC).", "r²SCAN relaxation, 128 runs (173 atoms): 110 to 1,056 s each on 16 vCPUs (AMD EPYC, Intel Xeon).", "HSE06 single point, 4 runs (173 atoms): 512 to 878 s each on 16 vCPUs (AMD EPYC, Intel Xeon)."]}